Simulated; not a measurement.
{"formula": "SrZnOTe", "space_group": "P6_3mc", "property": "band gap under pressure", "method": {"name": "r²SCAN, from cells of slightly less and more volume with the shape and atoms relaxed, at 0 K", "program": "dft", "known_error": "In our tests of r²SCAN on nine mostly stiff crystals without moments, the gap's dE/d ln V was on average 1.0 eV from the measured one and its dE/dP 7 meV per GPa, though a soft crystal's error per GPa can be many times that."}, "notes": ["The slopes leave out spin–orbit coupling, which can change them.", "The remaining notes are on the crystal's structure and ground state.", "The gap of an oxide of Zn, Cd, In or tetravalent Sn in r²SCAN is often half the real one.", "With spin–orbit coupling a gap in r²SCAN is usually too narrow, so it needn't be nearer the real one than the gap without."], "structure": {"cell": {"a": 4.185, "c": 12.374}, "sites": [["Sr", "2b", "1/3", "2/3", 0], ["Zn", "2a", 0, 0, 0.1993], ["O", "2a", 0, 0, 0.0463], ["Te", "2b", "1/3", "2/3", 0.2878]], "relaxed_in": "r²SCAN", "starting_structure": "a calculated one, made by putting other elements into a structure from the Materials Project or the Crystallography Open Database and relaxing it with the learned potential PET-OMat"}, "values": {"gap_slope_with_pressure_meV_per_GPa": 86.7, "gap_slope_with_log_volume_eV": -4.4, "least_direct_gap_slope_with_log_volume_eV": -4.4, "hydrostatic_bulk_modulus_GPa": 50.7}, "ground_state": {"method": "r²SCAN", "program": "dft", "energy_above_hull_meV_per_atom": 12, "band_gap_eV": 2.48, "band_gap_with_spin_orbit_eV": 2.22, "magnetic_order": "none"}, "notes_on_the_results": {"notes": ["With 2% less and more volume (steps of 0.02 in ln V), and the shape and atoms relaxed, the pressure changes by +1.06 and −0.96 GPa, which is a bulk modulus of 50.7 GPa. Each 1% of volume changes a by 0.26% and c by 0.49%.", "The r²SCAN gap changes by +89 meV when squeezed and by −87 meV when stretched, so dE/d ln V is −4.40 eV and dE/dP is 86.7 meV per GPa.", "The gap stays direct, so the least direct gap has nearly the same slope."]}, "run_times": {"this_property": ["r²SCAN relaxation in a fixed cell, 5 runs (8 atoms, 243 k-points): from 17 s (2 steps) to 28 s (4 steps) on 4 vCPUs (AMD EPYC), summing to 1.8 min.", "r²SCAN single point with band energies, 3 runs (8 atoms, 72 k-points, bands at 40 k-points): 16 to 17 s each on 4 vCPUs (AMD EPYC), summing to 50 s.", "Together these used 11 vCPU-minutes."]}}